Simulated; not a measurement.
{"material": "amorphous Ti₀.₇Mg₀.₃O₁.₇ on Ge", "family": "amorphous insulators on silicon, germanium and other cubic channels", "design": {"channel": "Ge", "host": "Ti", "guest": "Mg", "share": 0.3, "nitrogen": 0}, "what": "band alignment of amorphous Ti₀.₇Mg₀.₃O₁.₇ and Ge(001), as the mean of 10 stacks", "method": "A stack is periodic, with two abrupt interfaces on Ge(001), and has no native oxide, interlayer or hydrogen. No fixed charge is added. The insulator has just enough extra anions to take the electrons of the faces' cut bonds. The insulator was melted and quenched between the faces by the learned potential PET-MAD, with every mass set to 25 u, under restraints that keep the channel whole, its back bonds free of anions, the anions apart and the film unpolarised. Then r²SCAN relaxed it for up to about eight steps at one k-point, with the channel's inner planes held, and lined up the two sides by the potentials at their atoms. The insulator's edges are medians over 6 cells of the glass alone, which PET-MAD quenched and r²SCAN relaxed. They are from PBE0 with 1/ε∞ of exact exchange, in one snapshot of PET-MAD's zero-point and 300 K vibrations. The channel's edges are HSE06's at r²SCAN's lattice, with the valence edge raised as spin–orbit coupling raises r²SCAN's. The code is our DFT code, but for the channel's lattice and spin–orbit shift and the glass's ε∞, which are VASP's. VASP is version 6.6.1, in our patched build r9 for the channel, and our patched build r10 for the permittivity. Stacks and cells of the glass are tested by their structures, with limits of our own, and those that fail are left out of the means. A stack fails if no chain of bonds leads through its insulator, if it holds a molecule of N₂, or if it partly crystallised. A cell of the glass fails for either of the last two reasons, and also counts as partly crystallised if neighbouring cations' bond-order vectors q₆ overlap by over 0.5 on average. One with a bond between two anions is also run in r²SCAN on 2×2×2 k-points, and fails unless it has a gap of at least 0.5 eV there. Any that fail several tests are counted under only one. The method's own check against measurements was made without these tests. In 5 of the 6 cells of the glass that count, the conduction edge passes over a different number of empty levels in the snapshot than at rest, so its shift with the vibrations is partly a change of level. PET-MAD gives forces in two ways, as the gradient of its energy and by a quicker direct prediction, which needn't agree with it. The glass alone was quenched with the gradient. The stacks, and the glasses in the method's own check against measurements, were quenched with the direct forces. On average, the middles of the stacks' films are 94% as dense as the glass. In 2 of the 10 stacks that count, the potential bends inside the channel as if that had lost electrons to the film. The optical permittivity is from r²SCAN in VASP.", "check_against_measurements": {"summary": "This method failed its check, against internal photoemission from one group on 12 channels and photoemission from seven groups on silicon. Between channels, a change in the insulator's conduction edge over the channel's valence edge was 0.68 eV off (root mean square), where 0.5 was allowed and predicting no change gives 0.70. A change of insulator was 0.69 eV off for electrons, against 0.64, and 0.87 for holes, against 0.92. Without silica, both were about twice as far off as predicting no change. Against internal photoemission, the conduction edges of insulators other than silica lay 0.5 eV too low on silicon, on average, and 0.5 eV too high on germanium. Barriers for holes were 0.7 eV too high on average, and Al₂O₃'s and HfO₂'s on silicon 0.9 to 2.3 eV too high. Nine of the alloy channels weren't compared, SiGe among them. The channel's gap, which the barrier for electrons subtracts, is unchecked, as are the density, the permittivity and the bonds.", "properties": {}}, "caveats": ["The potential feels no long-range field, and it sets where the ions near the interface end up, and so the interface's dipole. Melting eight pairs again in r²SCAN moved their mean barriers by up to 0.7 eV, and the standard errors leave that out.", "A stack has a gap if r²SCAN gives it over 0.3 eV at its one k-point. The others are averaged in, and the mean is unsound if they are the majority.", "By our own rule, a cell is partly crystallised if its cations' strongest Bragg peak is over half a perfect crystal's. Glassy ones have 0.15 to 0.4 of it, and some lie between.", "The hybrid's gaps of these glasses can miss those of real films by about 2 eV either way. Silica's is 9.9 eV against a measured 8.9 (Afanas'ev and Stesmans, 2000)."], "percent_of_stacks_with_a_gap": 100.0, "channel_gap_ev": 0.618, "values": {"electron_barrier_ev": 1.441, "hole_barrier_ev": 2.933, "insulator_gap_ev": 4.993, "density_g_cm3": 3.322, "optical_permittivity": 4.204}, "standard_errors_of_sampling": {"electron_barrier_ev": 0.142, "hole_barrier_ev": 0.153, "insulator_gap_ev": 0.096, "density_g_cm3": 0.038, "optical_permittivity": 0.077}, "standard_deviation_between_stacks_ev": 0.428, "with_the_glass_edges_from": {"r2scan": {"electron_barrier_ev": 0.63, "hole_barrier_ev": 2.156}, "hse06": {"electron_barrier_ev": 1.173, "hole_barrier_ev": 2.826}, "dielectric_dependent_pbe0_at_rest": {"electron_barrier_ev": 1.497, "hole_barrier_ev": 3.169}}, "tests_of_the_structures": {"stacks": {"calculated": 10, "passed": 10}, "cells_of_the_glass": {"calculated": 6, "passed": 6}}, "definitions": "The barrier for holes is the channel's valence edge less the insulator's, and that for electrons is the insulator's conduction edge less the channel's. By our own rule, the glass's valence edge passes over one filled level for every 20 anions, which in oxides usually puts it 0.2 to 0.7 eV under the highest, and with nitrogen can put it further. Its conduction edge passes over up to as many empty levels that are spread over fewer than ten atoms.", "run_times": ["r²SCAN and HSE06 on the channel's crystal in our DFT code (8 atoms): 44 s on 16 vCPUs (Intel Xeon).", "melt and quench of the insulator on the channel with PET-MAD, 10 runs (239 atoms): 618 to 2,309 s each on 16 vCPUs (AMD EPYC, Intel Xeon).", "r²SCAN relaxation of the stack in our DFT code, 10 runs (239 atoms): 233 to 560 s each on 16 vCPUs (AMD EPYC, Intel Xeon).", "melt, quench and vibrations of the glass with PET-MAD, on its energy's gradient, 6 runs (108 atoms): 3,245 to 3,509 s each on 4 vCPUs (AMD EPYC).", "r²SCAN relaxation of the glass in our DFT code, 6 runs (108 atoms): 197 to 455 s each on 16 vCPUs (AMD EPYC).", "levels of the glass in our DFT code, once with HSE06 and twice with dielectric-dependent PBE0, 6 runs (108 atoms): 265 to 633 s each on 16 vCPUs (AMD EPYC, Intel Xeon)."]}